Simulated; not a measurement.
{"formula": "YRh2", "space_group": "Fd-3m", "property": "a structure, formation energy and energy above competing phases from up to four learned potentials", "method": {"name": "a look by learned potentials, starting from the crystal as relaxed in r²SCAN", "program": "UPET 0.3.1; MACE 0.3.16; ASE 3.30", "run_in": "the learned potential PET-MAD", "as_run": ["Learned potentials relaxed the crystal again, with its symmetry kept, so the structure and all values here come from their relaxations and not from DFT's. They give no moments and no gap. This is PET-MAD's structure."], "in_general": "Up to four learned potentials, and not DFT, relax the crystal, its elements and its likeliest competing phases: PET-MAD 1.6 and PET-OMATPES, which learned r²SCAN, and PET-OMat and MACE-MPA-0, which learned PBE. The first that suits it gives the values. None has dispersion or tells magnetic orders apart. For nine in ten dense, nonmagnetic crystals, volume was within 1% of r²SCAN's, and energy above competing phases within 25 meV per atom. ASE relaxes each structure, and our own scripts compare their energies. A gas is taken as a solid, with a fixed correction to r²SCAN's gas in the potentials that learned that functional."}, "notes": ["potential | learned from | space group | volume (Å³ per atom) | formation energy (eV per atom) | height above the lowest mixture (meV per atom)", "Fixed settings of the potentials' relaxations of a crystal and its competing phases, unless a run says otherwise: BFGS moves the atoms and the cell together, in steps of up to 0.15 Å, until the forces are under 0.003 eV/Å or ten energies in a row lie within 0.04 meV per atom. It stops after 300 steps, or fewer in a cell of over 20 atoms, and has then settled only if its energy moved by under 2 meV per atom in the last fifth of those steps."], "structure": {"origin_choice": 2, "cell": {"a": 7.499}, "sites": [["Y", "8a", 0.125, 0.125, 0.125], ["Rh", "16d", 0.5, 0.5, 0.5]], "relaxed_in": "r²SCAN", "starting_structure": "a measured one from the Crystallography Open Database"}, "values": {"volume_in_a_learned_potential_at_its_own_relaxed_structure_in_Å³_per_atom": 17.7, "formation_energy_in_a_learned_potential_at_its_own_relaxed_structures_in_eV_per_atom": -0.801, "energy_above_competing_phases_in_a_learned_potential_at_its_own_relaxed_structures_in_meV_per_atom": -97}, "notes_on_the_results": {"notes": ["Learned potentials relaxed the crystal again, with its symmetry kept, so the structure and all values here come from their relaxations and not from DFT's. They give no moments and no gap. This is PET-MAD's structure.", "Relaxed YRh₂: space group Fd-3m, 6 atoms in the primitive cell, 17.70 Å³ per atom, 9.22 g/cm³", "{\"group\": \"Fd-3m\", \"origin\": 2, \"cell\": {\"a\": 7.517}, \"sites\": [[\"Y\", \"8a\", 0.125, 0.125, 0.125], [\"Rh\", \"16d\", 0.5, 0.5, 0.5]]}", "Neighbours: Y has 12 Rh at 3.12 Å and 4 Y at 3.26 Å. Rh has 6 Rh at 2.66 Å and 6 Y at 3.12 Å [icosahedron].", "PET-MAD | r²SCAN | Fd-3m | 17.70 | −0.801 | −97", "PET-OMATPES | r²SCAN | Fd-3m | 17.64 | −0.771 | −76", "PET-OMat | PBE | Fd-3m | 17.88 | −0.737 | −80", "MACE-MPA-0 | PBE | Fd-3m | 18.25 | −0.737 | −79", "Each potential's energies are on its own scale. It relaxed the elements too, and the listed phases that were likeliest to compete: 3 compounds of other formulas. In PET-MAD the energy above these competing phases is −97 meV per atom, which is the height above the mixture.", "In PET-MAD, PET-OMATPES and PET-OMat, the lowest mixture is 67% YRh₃ (from the Materials Project, space group P6_3/mmc) and 33% YRh (from the Materials Project, space group Pm-3m), by atoms. In MACE-MPA-0, it is 67% YRh₃ (structure by analogy, space group R-3m) and 33% YRh (from the Materials Project, space group Pm-3m), by atoms.", "Relaxing the crystal took 2 steps in PET-MAD, 2 steps in PET-OMATPES (from PET-MAD's result), 3 steps in PET-OMat and 3 steps in MACE-MPA-0."]}, "run_times": {"this_calculation": ["The learned potentials MACE-MPA-0, PET-MAD, PET-OMat and PET-OMATPES, relaxation in each, 8 runs: from 19 s (6 atoms) to 38 s (24 atoms) on 4 vCPUs, summing to 3.6 min."]}}